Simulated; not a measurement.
{"formula": "Ta2N", "space_group": "P-31m", "property": "vacancy", "of": {"defect": "N vacancy", "site": ["N", "2d", "1/3", "2/3", 0.5], "charge": 0}, "method": {"name": "r²SCAN supercell, relaxed in a fixed cell", "program": "dft", "known_error": "In 25 pure metals the vacancy's energy was 0.3 eV from the measured one on average and up to 1.1 eV off; no alloy or metallic compound was checked, and of magnetic compounds only two oxides, whose O vacancies were 0.3 and 0.9 eV too high."}, "notes": ["It is in a supercell of 72 atoms that repeats every 9.9 Å.", "In the compound the chemical potential of N is at most its element's, and wherever it is lower, the vacancy costs less by as much.", "An element's sites are numbered in the order in which the structure lists them.", "The values leave out spin–orbit coupling."], "structure": {"cell": {"a": 5.292, "c": 4.928}, "sites": [["Ta", "6k", 0.3333, 0, 0.2466], ["N", "1a", 0, 0, 0], ["N", "2d", "1/3", "2/3", 0.5]], "relaxed_in": "r²SCAN", "starting_structure": "a calculated one from the Materials Project"}, "values": {"formation_energy_with_its_atom_put_in_its_element_eV": 3.43, "the_same_with_no_atom_moved_eV": 3.49, "element_as": "N₂ molecules", "change_of_net_moment_muB": 0.0}, "ground_state": {"method": "r²SCAN", "program": "dft", "energy_above_hull_meV_per_atom": 0, "magnetic_order": "none"}, "notes_on_the_results": {"notes": ["Of the sites that DFT relaxed, the cheapest is N2.", "Relaxing moves the nearest atoms: 6 Ta by 0.02 Å inwards on average.", "A learned potential (PET-OMat) gave DFT its first guesses, and found no other low minimum by pushing the atoms around this vacancy. Also relaxed: N1, at the same energy (its largest move is Ta's 0.03 Å)."]}, "run_times": {"this_property": ["The learned potential PET-OMat, relaxations of a supercell with a vacancy (71 atoms, 2 defect positions): 1.7 min on 16 vCPUs (Intel Xeon).", "r²SCAN relaxation in a fixed cell, 3 runs (3×3×3 k-mesh): from 88 s (71 atoms, 5 steps) to 4.7 min (72 atoms, 3 steps) on 16 vCPUs (AMD EPYC), summing to 8.8 min.", "r²SCAN single point, 8 runs (71 atoms): from 15 s (3×3×3 k-mesh) to 5.6 min (3×3×3 k-mesh, spin-polarised) on 16 vCPUs, summing to 18 min.", "r²SCAN single point, 2 runs (9 atoms): 5 s (6×6×6 k-mesh) and 18 s (1,200 k-points) on 4 vCPUs (Intel Xeon).", "Together these used 7.5 vCPU-hours.", "Its runs, timed or not, include those on the perfect crystal, but not any shared ones behind its element's energy."]}}